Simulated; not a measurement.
{"formula": "CuSCN", "space_group": "R3m", "property": "point defect", "of": {"defect": "interstitial Cu"}, "method": {"name": "r²SCAN supercell at one k-point, searched from several starting structures in PBEsol, corrected for its size, and set against HSE06's band edges", "program": "VASP 6.6.1, with our DFT code for the band edges and the permittivity, and pydefect 0.10.1 for the correction", "known_error": "This sort of defect wasn't checked systematically, but donors' levels deeper than 0.1 eV were 0.4 eV from measured ones on average, and anion vacancies' 0.6 eV; formation energies were 0.5 eV off for Schottky and Frenkel pairs, nearly all in halides, and a like calculation of neutral oxygen vacancies was 0.8 eV off."}, "notes": ["Charges from +3 to −3 were calculated, in a supercell of 48 atoms whose images lie 9.6 Å apart. There, at one mean-value k-point, away from Γ, VASP relaxed 14 defect structures with PBEsol, and then, with r²SCAN, the best at each charge that the defect held. A relaxation stops, often at its first step in the second functional, once it is predicted to gain under 4 meV more in the first or 8 meV in the second, and that gain is counted. One that runs out of steps may have up to 50 meV left. The size correction (after Kumagai and Oba) uses a static permittivity of 4.8 to 6.4 by axis.", "The remaining notes are on the crystal's structure and ground state.", "r²SCAN puts Cu's and Ag's filled d levels too high, so such a compound's gap is typically 0.6 to 1.1 eV too narrow, and can close."], "caution": "Some of these results are doubtful; see the notes after them.", "values": {"host_band_gap_eV": 3.42, "stable_charges": null, "transition_levels": [{"charges": "+1/-1", "above_valence_band_eV": null, "below_conduction_band_eV": null}, {"charges": "-1/-2", "above_valence_band_eV": null, "below_conduction_band_eV": null}, {"charges": "-2/-3", "above_valence_band_eV": 3.18, "below_conduction_band_eV": 0.24}], "formation_energy_with_fermi_level_at_valence_band_top_eV": {"+1": 1.01, "0": 2.69, "-1": null, "-2": 5.3, "-3": 8.48}, "formation_energy_with_fermi_level_in_mid_gap_eV": null, "growth_for_these_energies": {"chemical_potentials_from_elements_at_0_K_eV": {"Cu": -0.17}, "in_equilibrium_with": ["the phases into which the crystal would decompose, in its place", "solid CuS from our own calculations", "solid Cu₃S₂ (structure by analogy)"]}, "opposite_growth": {"chemical_potentials_from_elements_at_0_K_eV": {"Cu": -0.58}, "in_equilibrium_with": ["the phases into which the crystal would decompose, in its place", "elemental S", "solid CuS from our own calculations"], "adds_to_formation_energy_eV": 0.42}, "unpaired_electrons": {"+1": 0, "-1": 0, "-2": 1, "-3": 0}, "capture_of_a_carrier": {"charge_before": 1, "captures": "electron", "zero_phonon_line_eV": 1.75, "relaxation_energy_eV": 0.59, "mean_phonon_energy_meV": null, "huang_rhys_factor": null, "classical_barrier_to_nonradiative_capture_eV": null, "emission_peak_if_radiative_eV": 1.16, "emission_width_at_300_K_eV": 0.45}}, "structure": {"cell": {"a": 3.788, "c": 16.377}, "sites": [["Cu", "3a", 0, 0, 0], ["C", "3a", 0, 0, 0.1862], ["N", "3a", 0, 0, 0.115], ["S", "3a", 0, 0, 0.2876]], "relaxed_in": "r²SCAN", "starting_structure": "a calculated one from the Materials Project"}, "ground_state": {"method": "r²SCAN", "program": "our DFT code", "energy_above_hull_meV_per_atom": 286, "magnetic_order": "none"}, "notes_on_the_results": {"notes": ["Aligned by the mean electrostatic potential, HSE06's valence-band top lies 0.64 eV below r²SCAN's, and its conduction-band bottom 0.37 eV above r²SCAN's, whose gap is 2.41 eV with the supercell's settings. Unless it is said below, a deep level stays put while those edges move, so its depth changes by that edge's shift.", "At a charge of +1, it has 3 N at 2.04 Å. At a charge of −2, with one unpaired electron and 42% of the atoms' spin on one Cu and one S, it has 2 C at 1.90 Å, 1 S at 2.25 Å and 2 Cu at 2.57 to 2.64 Å, and one C atom has moved 1.6 Å off its site. At a charge of −3, it has 2 C at 1.90 to 1.97 Å and 3 Cu at 2.52 to 2.77 Å, and 2 C atoms have moved 1.3 to 1.6 Å off their sites.", "At a charge of −1 it or the atoms near it can rearrange, but the best such structure that was found misses being stable by 0.21 eV where it comes nearest: it has 3 C at 1.99 Å and 3 Cu at 2.60 Å.", "By these energies the crystal can't form from N₂ at 1000 K and 1 bar (−1.03 eV for N), so, of the growths that its competing phases allow, the one that needs the least of that gas is taken, whether or not it is the best. These energies put the crystal 282 meV per atom above its competing phases of other formulas, so it is taken as level with them, which narrows the chemical potentials' range or fixes them. From its element at 0 K, whatever else that would form, it costs 0.16 eV less.", "At a charge of +1 the defect can capture an electron from the conduction-band bottom, which frees 1.75 eV. The atoms then rearrange, by 25.9 amu^½ Å in mass-weighted distance, and give 0.59 eV to phonons, so the emission peaks at 1.16 eV. Of that relaxation, 0.06 eV is the correction for the cell's size, mostly for the ions' polarisation beyond it. The motion and its forces are only those within the cell. An atom moves by 1.5 Å or more, so that distance is too long if a like site lies nearer. By the forces that set off that motion, the phonons' mean energy is 40 meV, and so the Huang–Rhys factor is 15. That makes the band 0.36 eV wide at half its height in the cold, and 0.45 eV at 300 K. The two states' parabolas cross 0.57 eV up, which is the classical barrier to capture without light. Any error in HSE06's gap passes into these energies. This capture is at the level (+1/0), 1.67 eV above the valence-band top and 1.75 eV below the conduction-band bottom. That isn't among the levels above, since the state at a charge of 0 misses being stable by 0.24 eV where it comes nearest. In that state, with one unpaired electron and 58% of the atoms' spin on three N and one Cu, it has 3 C at 2.05 to 2.09 Å, 3 S at 2.48 Å and 3 Cu at 2.62 to 2.64 Å. One pair of parabolas doesn't describe so long a move, so the phonons' energy, the Huang–Rhys factor and the barrier can't be trusted. This isn't the light of a transition within Cu's own d or f shells, which wasn't calculated. The electron is taken from its band's edge, though by this method it first traps itself in this crystal, by 0.71 eV, which would lower the zero-phonon line by as much. In our tests in GaN, this method's emission peaks were 0.15 to 0.9 eV too low.", "At a charge of −3 at least one starting structure didn't settle, or rearranged the whole cell, and is left out. Where Cu has a partly filled d or f shell, its levels are less sure, since r²SCAN misplaces such a shell. That near the conduction-band bottom, and at so high a charge, (−2/−3) may not lie in the gap at all, given the error of the correction for the cell's size.", "These further numbers aren't settled. At a charge of 0 the search for a trapped hole found one that is bound by 1.24 eV, but only 16% of it lies on its leading atom. The distortion that traps the hole costs 0.42 eV, so that its light would peak at 1.77 eV.", "The closed shell at a charge of −1 came out unstable beside a stable open one, from whose structure it wasn't started. So a lower form or spin of it may have been missed, and its energy and levels aren't settled. That charge may be the lowest in mid-gap, so the energy there isn't settled.", "These numbers aren't settled, and are only for information. The charges that came out stable are +1, −2 and −3. With the Fermi level at the valence-band top, the formation energy came out at 4.09 eV at a charge of −1. Counted from the valence-band top, the runs put the level (+1/−2) at 1.43 eV. In mid-gap the formation energy came out at 1.88 eV.", "With the Fermi level less than 0.77 eV below the conduction-band bottom its energy is below zero, so it would form until it had pushed the Fermi level back. No growth is in equilibrium with so unstable a crystal. Its own atoms' chemical potentials are on average 0.28 eV higher than those that are used, and one element's may be many times that, which would shift the formation energies, but not the levels.", "The size correction reaches 2.5 eV, so the energy at a charge of −3 is less sure. The level (−2/−3) lies inside r²SCAN's own conduction band, and would leave the gap if it moved with that edge to HSE06's. By this method, the last electron at a charge of −3 is bound hardly more deeply, if at all, than one that traps itself in the perfect crystal, which gains 0.71 eV with its self-interaction avoided. So it may belong or pass to the host, and that charge may not be stable. Each charge's spin was chosen at a k-point that splits degenerate levels, and in PBEsol unless another came close there, so a higher one may be the true one. Only its likeliest places were calculated, so a lower one may have been missed. Only the nearest neighbours are listed, so longer bonds may be left out. HSE06 often makes so wide a gap too narrow, by a few tenths of an eV or, in the widest, by over 2 eV, so levels may lie further from one edge or both than is given, and one just inside the true gap may be missed. The edges' error also passes into the formation energies of charged states, and of those with a shallow or localised carrier."]}, "run_times": {"this_property": ["Our DFT code, r²SCAN single point (4 atoms, 196 k-points): 5 s on 4 vCPUs (Intel Xeon Platinum 8259CL).", "Our DFT code, HSE06 single point with band energies (4 atoms, 196 k-points, bands at 1 k-point): 9 s on 16 vCPUs (AMD EPYC).", "Our DFT code, r²SCAN single point with band energies (4 atoms, 320 k-points, bands at 4 k-points): 3 s on 4 vCPUs (Intel Xeon 6975P-C).", "Our DFT code, r²SCAN DFPT Γ-point phonons, permittivity and Born charges with their ground state (4 atoms, 196 k-points, further k-points of its own for the field's response): 38 s on 4 vCPUs (Intel Xeon Platinum 8259CL).", "pydefect, finite-size charge corrections, 25 runs: 2 to 5 s each on 4 vCPUs, summing to 74 s.", "Its runs, timed or not, include those on the perfect crystal, and any on an element, but not those behind its hull of competing phases."]}}